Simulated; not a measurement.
{"formula": "MgSn(SO4)3", "space_group": "R3c", "property": "relaxed structure and formation energy", "method": {"name": "r²SCAN", "program": "dft", "known_error": "On oxides and halides in our tests, it missed measured formation enthalpies by 0.07 eV per atom and volumes by 1% on average. Its competing phases and elements may have used any of our builds. Put on one zero, their energies agreed within 0.13 meV per atom in nine of ten, but about one magnetic run in fifty ended in another state."}, "notes": ["The values with spin–orbit coupling rest on a further run, with no atom moved. All the others leave it out.", "The hull is built from a list of measured and predicted phases of these elements, in the same method. Most of those were relaxed by a learned potential and then loosely by DFT, which in a few left the potential's cell as it was.", "A label such as O1 counts that element's sites, in the structure's order.", "Our list of phases has no other structure of this formula, so none was compared.", "The relaxed crystal is itself among the listed phases, one from the Materials Project.", "The gap in r²SCAN is typically 20 to 30% too narrow, by our tests."], "structure": {"cell": {"a": 8.653, "c": 21.857}, "sites": [["Mg", "6a", 0, 0, -0.0047], ["Sn", "6a", 0, 0, 0.208], ["S", "18b", -0.004, 0.2895, 0.1026], ["O", "18b", 0.0249, 0.1915, 0.7677], ["O", "18b", 0.0038, 0.1944, 0.0496], ["O", "18b", 0.1523, 0.4502, 0.8268], ["O", "18b", 0.1534, 0.4625, 0.109]], "relaxed_in": "r²SCAN", "before_relaxation": {"source": "a calculated one from the Materials Project", "space_group": "R3c", "cell": {"a": 8.701, "c": 22.46}, "sites": [["Mg", "6a", 0, 0, 0], ["Sn", "6a", 0, 0, 0.2072], ["S", "18b", 0.0049, 0.2935, 0.1026], ["O", "18b", 0.0254, 0.1979, 0.7637], ["O", "18b", 0.0291, 0.2076, 0.0509], ["O", "18b", 0.1542, 0.4504, 0.8247], ["O", "18b", 0.1566, 0.4667, 0.1131]]}}, "values": {"formation_energy_eV_per_atom": -1.71, "energy_above_hull_meV_per_atom": 0, "cohesive_energy_eV_per_atom": 4.53, "band_gap_eV": 3.44, "gap_is_direct": true, "least_direct_gap_eV": 3.44, "density_g_per_cm3": 3.03, "volume_Å3_per_atom": 13.89, "magnetic_order": "none", "formation_energy_with_spin_orbit_eV_per_atom": -1.709, "band_gap_with_spin_orbit_eV": 3.44, "least_direct_gap_with_spin_orbit_eV": 3.44, "dimensions_of_bonding": 3, "is_polar": true, "nearest_neighbours_Å": {"S–O": 1.44, "Mg–O": 2.03, "Sn–O": 2.03}, "neighbours": {"Mg": "6 O (3 at 2.03 and 3 at 2.04 Å) [MgO₆ octahedron, angles 87 to 93°]", "Sn": "6 O at 2.03 Å [SnO₆ octahedron, angles 83 to 96°]", "S": "4 O (2 at 1.44, 1 at 1.50 and 1 at 1.51 Å)", "O1 and O3": "1 S at 1.50 to 1.51 Å and 1 Sn at 2.03 Å (S–O–Sn 141 to 149°)", "O2 and O4": "1 S at 1.44 Å and 1 Mg at 2.03 to 2.04 Å"}, "lowest_mixture_of_other_formulas": [{"formula": "MgS2O7", "space_group": "P-1", "share_of_atoms": 0.588, "formation_energy_eV_per_atom": -1.793, "structure_is_from": "the Materials Project"}, {"formula": "Sn(SO4)2", "space_group": "Pbca", "share_of_atoms": 0.324, "formation_energy_eV_per_atom": -1.45, "structure_is_from": "the Materials Project"}, {"formula": "SnO2", "space_group": "P4_2/mnm", "share_of_atoms": 0.088, "formation_energy_eV_per_atom": -1.869, "structure_is_from": "the Materials Project"}], "energy_above_that_mixture_meV_per_atom": -22}, "measured": ["Measured on MgSn(SO4)3 (rhombohedral): density 3.2 g/cm³."], "notes_on_the_results": {"notes": ["DFT reaches this structure both by itself and after a learned potential has taken the relaxation's first steps. No distortion of lower symmetry was looked for, except any that an order of spins or orbitals brings, so the crystal may be unstable against one.", "Through its 6 O, Mg shares corners with 6 S. Through its 6 O, Sn shares corners with 6 S. Through its 4 O, S shares corners with 2 Mg and 2 Sn.", "The formation energy is relative to hcp Mg, grey Sn, orthorhombic S₈ and O₂ molecules.", "No moments survive from a start with parallel spins.", "The band gap is direct, at Γ."]}, "run_times": {"relaxation_and_ground_state": ["The learned potential PET-MAD, first guess at the structure, which DFT may not use (34 atoms): 18 s on 4 vCPUs (Intel Xeon).", "r²SCAN single point, 3 runs (34 atoms): from 15 s (16 k-points) to 41 s (3×3×3 k-mesh, spin-polarised) on 4 vCPUs (AMD EPYC), summing to 94 s.", "r²SCAN single point (34 atoms, 108 k-points): 17 s on 16 vCPUs (AMD EPYC).", "r²SCAN relaxation, 2 runs (34 atoms): 13 s (3×3×3 k-mesh, 5 steps) and 13 s (16 k-points, 8 steps) on 16 vCPUs (AMD EPYC).", "r²SCAN single point with band energies (34 atoms, 3×3×3 k-mesh, bands at 35 k-points): 24 s on 16 vCPUs (AMD EPYC).", "r²SCAN single point with band energies (34 atoms, 3×3×3 k-mesh, bands at 3 k-points): 24 s on 4 vCPUs (AMD EPYC).", "r²SCAN+SOC single point with band energies (34 atoms, 16 k-points, bands at 8 k-points): 24 s on 16 vCPUs (AMD EPYC).", "Together these used 33 vCPU-minutes."]}}